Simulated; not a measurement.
{"formula": "Si3N4", "space_group": "P31c", "property": "point defect", "of": {"defect": "O on N's site", "site": ["N", "6c", 0.0034, 0.6852, 0.0386]}, "method": {"name": "r²SCAN supercell at one k-point, searched from several starting structures in PBEsol, corrected for its size, and set against HSE06's band edges, with the energies of the states that are stable or nearly so from a larger supercell of 168 atoms", "program": "VASP 6.6.1, with our DFT code for the band edges and the permittivity, and pydefect 0.10.1 for the correction", "known_error": "Twenty donors' levels were 0.15 eV from measured ones on average, but the seven deeper than 0.1 eV were 0.4 off and the worst 1.4; formation energies were 0.5 eV off for Schottky and Frenkel pairs, nearly all in halides, and a like calculation of neutral oxygen vacancies was 0.8 eV off; those tests had no larger supercell."}, "notes": ["Only the nearest neighbours are listed, so longer bonds may be left out. An element's sites are numbered in the order in which the structure lists them. HSE06 often makes so wide a gap too narrow, by a few tenths of an eV or, in the widest, by over 2 eV, so levels may lie further from one edge or both than is given, and one just inside the true gap may be missed. The edges' error also passes into the formation energies of charged states, and of those with a shallow or localised carrier.", "The remaining notes are on the crystal's structure and ground state.", "The gap in r²SCAN is typically 20 to 30% too narrow, by our tests."], "caution": "Some of these results are doubtful; see the notes after them.", "structure": {"cell": {"a": 7.752, "c": 5.62}, "sites": [["Si", "6c", 0.082, 0.5125, 0], ["Si", "6c", 0.0863, 0.8329, 0.2921], ["N", "2a", 0, 0, 0.2927], ["N", "2b", "1/3", "2/3", 0.9444], ["N", "6c", 0.0034, 0.6852, 0.0386], ["N", "6c", 0.0455, 0.3902, 0.2727]], "relaxed_in": "r²SCAN", "starting_structure": "a calculated one from the Materials Project"}, "values": {"host_band_gap_eV": 6.13, "stable_charges": [1, -1], "transition_levels": [{"charges": "+1/-1", "above_valence_band_eV": 4.21, "below_conduction_band_eV": 1.92}], "formation_energy_with_fermi_level_at_valence_band_top_eV": {"+1": -1.38, "0": 3.15, "-1": 7.04}, "formation_energy_with_fermi_level_in_mid_gap_eV": 1.68, "growth_for_these_energies": {"favours_the_defect": "most", "chemical_potentials_from_elements_at_0_K_eV": {"O": -4.67, "N": -2.24}, "in_equilibrium_with": ["elemental Si", "solid Si₂ON₂ from the Materials Project"]}, "capture_of_a_carrier": {"charge_before": -1, "captures": "hole", "zero_phonon_line_eV": 3.89, "relaxation_energy_eV": 1.37, "mean_phonon_energy_meV": 83, "huang_rhys_factor": 16.5, "classical_barrier_to_nonradiative_capture_eV": 1.17, "emission_peak_if_radiative_eV": 2.53, "emission_width_at_300_K_eV": 0.83}}, "ground_state": {"method": "r²SCAN", "program": "our DFT code", "energy_above_hull_meV_per_atom": 0, "magnetic_order": "none"}, "notes_on_the_results": {"notes": ["Charges from +1 to −1 were calculated, in a supercell of 84 atoms whose images lie 9.6 Å apart. There, at one mean-value k-point, away from Γ, VASP relaxed 51 defect structures with PBEsol, and then, with r²SCAN, the best at each charge that the defect held. A relaxation stops, often at its first step in the second functional, once it is predicted to gain under 4 meV more in the first or 8 meV in the second, and that gain is counted. One that runs out of steps may have up to 50 meV left. The size correction (after Kumagai and Oba) uses a static permittivity of 7.6 to 7.8 by axis. Each of three sites of N had its own search through the charges. The numbers here are for the site N3, on which the defect costs least in r²SCAN, to within 0.05 eV, at a charge of −1. Of the four sites that N has, only three were calculated.", "Aligned by the mean electrostatic potential, HSE06's valence-band top lies 0.70 eV below r²SCAN's, and its conduction-band bottom 0.10 eV above r²SCAN's, whose gap is 5.33 eV with the supercell's settings. Unless it is said below, a deep level stays put while those edges move, so its depth changes by that edge's shift.", "With r²SCAN, VASP also relaxed the states that are stable or nearly so in a larger supercell, of 168 atoms whose images lie 13.4 Å apart, and corrected them likewise. That changed their energies by −0.01 eV at +1, 0.00 eV at 0 and −0.01 eV at −1. The results include those changes, while the structures, the relaxation that follows a capture and any other state's energy are the first cell's. Counting from the valence-band top, the first cell alone gave (+1/−1) at 4.21 eV.", "The level (+1/−1) takes more than one electron at once (negative U), and there the charge 0 lies 0.32 eV higher.", "At a charge of +1, it has 3 Si at 1.78 to 1.81 Å, where N had 3 Si at 1.73 Å. At a charge of −1, it has 2 Si at 1.65 Å, where N had 3 Si at 1.73 Å, and one Si atom has moved 1.0 Å away from the defect's site.", "At a charge of −1 the defect can capture a hole from the valence-band top, which frees 3.89 eV. The atoms then move, by 2.0 amu^½ Å in mass-weighted distance, and give 1.37 eV to phonons, so the emission peaks at 2.53 eV. Of that relaxation, 0.18 eV is the correction for the cell's size, mostly for the ions' polarisation beyond it. The motion and its forces are only those within the cell. By the forces that set off that motion, the phonons' mean energy is 83 meV, and so the Huang–Rhys factor is 17. That makes the band 0.79 eV wide at half its height in the cold, and 0.83 eV at 300 K. The two states' parabolas cross 1.2 eV up, which is the classical barrier to capture without light. Any error in HSE06's gap passes into these energies. This capture is at the level (0/−1), 3.89 eV above the valence-band top and 2.24 eV below the conduction-band bottom. That isn't among the levels above, since the state at a charge of 0 misses being stable by 0.32 eV where it comes nearest. In that state, with one unpaired electron and 45% of the atoms' spin on one Si, it has 2 Si at 1.66 Å, where N had 3 Si at 1.73 Å, and one Si atom has moved 0.8 Å away from the defect's site. Stiff modes rule the phonons' mean energy, so the Huang–Rhys factor is a lower bound. The hole is taken from its band's edge, though by this method it first traps itself in this crystal, by perhaps 0.29 eV, which would lower the zero-phonon line by as much. In our tests in GaN, this method's emission peaks were 0.15 to 0.9 eV too low.", "The levels on the other sites are only for information, and are from r²SCAN's energies in the first supercell, counted from HSE06's valence-band top. On N1 it costs 0.02 eV more in mid-gap, and has (+1/−1) at 4.50 eV; (−1/−3) at 5.28 eV. On N4 it costs 0.09 eV more in mid-gap, and has (+1/−1) at 4.40 eV; (−1/−3) at 5.28 eV.", "N₂ and O₂ are taken as no richer than at 1000 K and 1 bar, and all else is at 0 K. With the Fermi level less than 1.38 eV above the valence-band top its energy is below zero, so it would form until it had pushed the Fermi level back.", "Another form of this crystal is 3 meV per atom lower, so this one may be unstable to a distortion that this supercell can't hold."]}, "run_times": {"this_property": ["Our DFT code, r²SCAN single point (28 atoms, 36 k-points): 8 s on 4 vCPUs (AMD EPYC).", "Our DFT code, HSE06 single point with band energies (28 atoms, 24 k-points, bands at 1 k-point): 51 s on 16 vCPUs (AMD EPYC).", "Our DFT code, r²SCAN single point with band energies (28 atoms, 80 k-points, bands at 4 k-points): 10 s on 4 vCPUs (AMD EPYC).", "Our DFT code, r²SCAN DFPT Γ-point phonons, permittivity and Born charges with their ground state (28 atoms, 36 k-points, 36-point k-mesh for the density and further k-points of its own for the field's response): 52 s on 16 vCPUs (AMD EPYC).", "pydefect, finite-size charge corrections, 54 runs: 2 to 3 s each on 4 vCPUs, summing to 1.9 min.", "Its runs, timed or not, include those on the perfect crystal, and any on an element, but not those behind its hull of competing phases."]}}